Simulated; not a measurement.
{"formula": "SrMg2RhZn", "space_group": "P4/mmm", "property": "relaxed structure and formation energy", "method": {"name": "r²SCAN", "program": "dft", "known_error": "On alloys and other crystals with few anions or none in our tests, it missed measured formation enthalpies by 0.05 eV per atom and volumes by 1.5% on average. Its competing phases and elements may have used any of our builds. Put on one zero, their energies agreed within 0.13 meV per atom in nine of ten, but about one magnetic run in fifty ended in another state."}, "notes": ["A learned potential took the relaxation's first steps, and DFT finished it. No distortion of lower symmetry was looked for, except any that an order of spins or orbitals brings, so the crystal may be unstable against one.", "The hull is built from a list of measured and predicted phases of these elements, in the same method. Most of those were relaxed by a learned potential and then loosely by DFT, which in a few left the potential's cell as it was.", "In our tests the cohesive energies of 22 transition metals missed by 0.4 eV per atom on average, and a compound carries its elements' errors in proportion.", "The states at the Fermi level are averaged over about 0.1 eV.", "The formation energy is relative to fcc Sr (ferromagnetic in r²SCAN, unlike the real metal; the moments lower that metal by about 8 meV per Sr atom), hcp Mg, fcc Rh and hcp Zn.", "Our list of phases has no other structure of this formula, so none was compared."], "values": {"formation_energy_eV_per_atom": -0.273, "energy_above_hull_meV_per_atom": 74, "cohesive_energy_eV_per_atom": 2.7, "band_gap_eV": 0.0, "states_at_fermi_level_per_eV_per_atom": 0.46, "unenhanced_sommerfeld_coefficient_mJ_per_K2_per_mol_of_atoms": 1.09, "density_g_per_cm3": 4.18, "volume_Å3_per_atom": 24.19, "magnetic_order": "none", "dimensions_of_bonding": 3, "is_polar": false, "nearest_neighbours_Å": {"Mg–Rh": 2.47, "Rh–Zn": 2.47, "Sr–Mg": 3.5}, "neighbours": {"Sr": "8 Mg at 3.50 Å and 4 Zn at 3.50 Å [cuboctahedron]", "Mg": "2 Rh at 2.47 Å (180° apart), 4 Sr at 3.50 Å, 4 Zn at 3.50 Å and 4 Mg at 3.50 Å", "Rh": "2 Zn at 2.47 Å and 4 Mg at 2.47 Å", "Zn": "2 Rh at 2.47 Å (180° apart), 8 Mg at 3.50 Å and 4 Sr at 3.50 Å"}, "lowest_mixture_of_other_formulas": [{"formula": "Mg2RhZn", "space_group": "Cmcm", "share_of_atoms": 0.533, "formation_energy_eV_per_atom": -0.423, "structure_is_from": "OQMD"}, {"formula": "Sr2RhZn", "space_group": "R3m", "share_of_atoms": 0.267, "formation_energy_eV_per_atom": -0.373, "structure_is_from": "Alexandria"}, {"formula": "SrMg2", "space_group": "P6_3/mmc", "share_of_atoms": 0.2, "formation_energy_eV_per_atom": -0.111, "structure_is_from": "the Materials Project"}], "energy_above_that_mixture_meV_per_atom": 74}, "structure": {"cell": {"a": 4.95, "c": 4.936}, "sites": [["Sr", "1a", 0, 0, 0], ["Mg", "2e", 0, 0.5, 0.5], ["Rh", "1d", 0.5, 0.5, 0.5], ["Zn", "1c", 0.5, 0.5, 0]], "relaxed_in": "r²SCAN", "before_relaxation": {"source": "a calculated one from the Alexandria database", "space_group": "P4/mmm", "cell": {"a": 4.986, "c": 4.989}, "sites": [["Sr", "1a", 0, 0, 0], ["Mg", "2e", 0, 0.5, 0.5], ["Rh", "1d", 0.5, 0.5, 0.5], ["Zn", "1c", 0.5, 0.5, 0]]}}, "notes_on_the_results": {"notes": ["No lower state came from starting with parallel spins."]}, "run_times": {"relaxation_and_ground_state": ["The learned potential PET-MAD, first guess at the structure, which DFT may not use (5 atoms): 17 s on 4 vCPUs (AMD EPYC).", "r²SCAN single point, 5 runs (5 atoms): from 6 s (250 k-points, light settings) to 17 s (5×5×5 k-mesh, spin-polarised) on 4 vCPUs (Intel Xeon), summing to 54 s.", "r²SCAN relaxation, 2 runs (5 atoms): 15 s (320 k-points, 5 steps) and 20 s (686 k-points, 4 steps) on 4 vCPUs (Intel Xeon).", "r²SCAN single point with band energies (5 atoms, 360 k-points, bands at 186 k-points): 15 s on 4 vCPUs (Intel Xeon).", "Together these used 8.1 vCPU-minutes."]}}